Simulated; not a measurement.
{"formula": "CeYH2I4", "space_group": "P-6m2", "property": "magnetic ground state among collinear orders", "method": {"name": "r²SCAN+rVV10", "program": "dft", "known_error": "On compounds of Ce, Yb and the actinides in our tests, it told rightly whether a magnet has a net moment or is an antiferromagnet in 29 of 41, and gave moments to 30 of 43 that have no magnetic order. Its competing phases and elements may have used any of our builds. Put on one zero, their energies agreed within 0.13 meV per atom in nine of ten, but about one magnetic run in fifty ended in another state."}, "notes": ["The moments are spins alone, and a site's is that within a sphere whose radius is about 0.4 of its atom's shortest bond.", "The values with spin–orbit coupling rest on a further run, with no atom moved and the spins started along c. All the others leave it out. A small change in Ce's spin doesn't show that the coupling matters little.", "r²SCAN leaves the 4f electron of trivalent Ce at the Fermi level, which can make an insulator a metal. A partly filled 4f shell has several states in r²SCAN, and a calculation can end in one that is up to 0.1 eV per atom above the lowest.", "The moment on Ce is the spin alone, without the orbital moment, which opposes the spin and is usually larger."], "caution": "Some of these results are doubtful; see the notes after them.", "structure": {"cell": {"a": 4.072, "c": 15.486}, "sites": [["Ce", "1a", 0, 0, 0], ["Y", "1b", 0, 0, 0.5], ["H", "1c", "1/3", "2/3", 0], ["H", "1f", "2/3", "1/3", 0.5], ["I", "2h", "1/3", "2/3", 0.3654], ["I", "2i", "2/3", "1/3", 0.1419]], "relaxed_in": "r²SCAN+rVV10", "starting_structure": "a calculated one from the Open Quantum Materials Database"}, "values": {"magnetic_order": "ferromagnetic", "kind_of_order_is_decided_in_this_method": false, "net_moment_μB_per_formula_unit": 1.0, "magnetisation_T": 0.052, "site_moments_μB": {"Ce": 0.93}, "with_spin_orbit": {"sizes_of_spin_moments_μB": {"Ce": 0.92}, "net_spin_moment_μB_per_formula_unit": 0.99}, "without_it_on_the_same_k_points": {"sizes_of_spin_moments_μB": {"Ce": 0.93}, "net_spin_moment_μB_per_formula_unit": 1.0}, "list_of_orders_from_another_structure_or_filling": [{"order": "spins opposed in 2/3 of the Ce–Ce pairs at 4.07 Å, 1/3 at 7.04 Å and all at 15.50 Å", "energy_meV_per_magnetic_atom": -245}, {"order": "spins opposed in 2/3 of the Ce–Ce pairs at 4.07 Å, 2/3 at 7.04 Å and all at 15.50 Å", "energy_meV_per_magnetic_atom": -120}, {"order": "spins opposed in 2/3 of the Ce–Ce pairs at 4.07 Å, 2/3 at 7.04 Å and none at 15.50 Å", "energy_meV_per_magnetic_atom": -120}, {"order": "spins opposed in none of the Ce–Ce pairs at 4.07 Å, none at 7.04 Å and all at 15.50 Å", "energy_meV_per_magnetic_atom": 0.0}, {"order": "parallel spins", "energy_meV_per_magnetic_atom": 0}]}, "ground_state": {"method": "r²SCAN+rVV10", "program": "dft", "energy_above_hull_meV_per_atom": 7}, "notes_on_the_results": {"notes": ["By their coarse meshes of k-points, the list's energies can be several meV off.", "The magnetic order is undecided, since an order that lay near or below parallel spins in rougher runs has no final run on this structure. The values are for the lowest that has one.", "This is the lowest state found from nine collinear starts. The list's distances and energies, per Ce, are from rougher runs with fewer k-points, on the structure to which parallel spins first relaxed. With the two compared states relaxed and with the full k-points, the best other state lies 2.3 meV per Ce higher. The list leaves out the state without moments, which lies at +476. In the list, the state at 0 is a metal.", "Parallel spins gain 131 meV per Ce by a distortion that changes the crystal's symmetry, to which an opposed order led. Much of that gain may come from another filling of the f orbitals, and not from the atoms' moves.", "Another order, which lay level with parallel spins in the rougher runs, has no final run on this state's structure. So their lead may be smaller.", "The list is from before parallel spins gained 131 meV per Ce, so its differences hold much of that gain, and aren't couplings of the spins.", "Beside the open 4f shell of trivalent Ce, the gap in r²SCAN+rVV10 usually opens at the 4f levels, and one of this size was typically a third of HSE06's in our tests."]}}